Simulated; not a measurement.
{"series": "Ions by the loss of CO from RuCp(CO)2X, in the gas", "what_changes": "the ligand X", "about": "These values are gathered from the members' own records, and the series may have further members that aren't given here. A pair of members is compared in the methods that have both. The methods disagree on it if two put it in opposite orders, each by more than any stated margin, and it's otherwise too close to tell if one is within that margin. Signs are counted likewise. A percentage is null where the mean size is within the margin. Agreement between methods doesn't show that they're right.", "quantities": [{"quantity": "the threshold at 0 K of dissociative ionisation, in eV", "methods_and_checks": ["A threshold is the least energy that an electron has to bring for the parts at rest, with no barrier or resonance calculated, and a negative one means that the step gives out energy. Single points in PySCF, in a triple-zeta basis with diffuse functions (quadruple zeta for CCSD(T)), on ωB97X-D3(BJ) structures, with a shared spin–orbit shift and, unless the value is vertical, zero-point energy. A member may never have been made. Each ion has the lowest form that any start reached. Other isomers weren't searched for, and may lie lower. The check that follows covers only the members that are marked as within it. On 16 measured thresholds of dissociative ionisation (of halomethanes, three hydrides and three carbonyls), ωB97M-V is off by a mean of 0.25 eV (2.1%), which passes the limit of 3% that was set beforehand, as do its trends."], "members": [{"member": "e⁻ + RuCpH(CO)2 → RuCpH(CO)⁺ + CO + 2 e⁻ (X = H)", "note": "ωB97M-V lies 0.30 eV outside the other functionals' range for this value, so the main value is unsure. In smaller compounds of transition metals where it did so, CCSD(T) usually lay towards the others.", "ωB97M-V": 9.55, "PBE0-D3(BJ)": 9.85, "r²SCAN-D4": 10.0, "B2GP-PLYP-D3(BJ)": 10.03}, {"member": "e⁻ + RuCpMe(CO)2 → RuCpMe(CO)⁺ + CO + 2 e⁻ (X = Me)", "ωB97M-V": 9.15, "PBE0-D3(BJ)": 9.44, "r²SCAN-D4": 9.56, "B2GP-PLYP-D3(BJ)": 9.62}, {"member": "e⁻ + RuCpEt(CO)2 → RuCpEt(CO)⁺ + CO + 2 e⁻ (X = Et)", "ωB97M-V": 8.42, "PBE0-D3(BJ)": 8.68, "r²SCAN-D4": 8.82, "B2GP-PLYP-D3(BJ)": 8.85}, {"member": "e⁻ + RuCp(SiH3)(CO)2 → RuCp(SiH3)(CO)⁺ + CO + 2 e⁻ (X = SiH3, silyl)", "ωB97M-V": 8.99, "PBE0-D3(BJ)": 9.28, "r²SCAN-D4": 9.4, "B2GP-PLYP-D3(BJ)": 9.41}, {"member": "e⁻ + RuCpCl(CO)2 → RuCpCl(CO)⁺ + CO + 2 e⁻ (X = Cl)", "ωB97M-V": 9.31, "PBE0-D3(BJ)": 9.53, "r²SCAN-D4": 9.6, "B2GP-PLYP-D3(BJ)": 9.67}], "agreement": {"margin": 0.05, "all methods": {"on_each_member's_sign": {"agree": 5, "disagree": 0}, "on_each_pair's_order": {"agree": 9, "disagree": 0, "too_close_to_tell": 1}}, "PBE0-D3(BJ) against ωB97M-V": {"on_each_member's_sign": {"agree": 5, "disagree": 0}, "on_each_pair's_order": {"agree": 10, "disagree": 0}, "mean_difference": 0.272, "mean_absolute_difference_as_percent_of_the_mean_size": 3.0, "mean_absolute_difference_in_changes_between_members_as_percent_of_their_mean_size": 7.4}, "r²SCAN-D4 against ωB97M-V": {"on_each_member's_sign": {"agree": 5, "disagree": 0}, "on_each_pair's_order": {"agree": 9, "disagree": 0, "too_close_to_tell": 1}, "mean_difference": 0.392, "mean_absolute_difference_as_percent_of_the_mean_size": 4.3, "mean_absolute_difference_in_changes_between_members_as_percent_of_their_mean_size": 12.8}, "B2GP-PLYP-D3(BJ) against ωB97M-V": {"on_each_member's_sign": {"agree": 5, "disagree": 0}, "on_each_pair's_order": {"agree": 9, "disagree": 0, "too_close_to_tell": 1}, "mean_difference": 0.432, "mean_absolute_difference_as_percent_of_the_mean_size": 4.8, "mean_absolute_difference_in_changes_between_members_as_percent_of_their_mean_size": 11.2}}}, {"quantity": "the threshold at 0 K of dissociative attachment, with the electron on what remains, in eV", "methods_and_checks": ["A threshold is the least energy that an electron has to bring for the parts at rest, with no barrier or resonance calculated, and a negative one means that the step gives out energy. Single points in PySCF, in a triple-zeta basis with diffuse functions (quadruple zeta for CCSD(T)), on ωB97X-D3(BJ) structures, with a shared spin–orbit shift and, unless the value is vertical, zero-point energy. A member may never have been made. Each ion has the lowest form that any start reached. Other isomers weren't searched for, and may lie lower. Thresholds of attachment aren't checked against measurements."], "members": [{"member": "e⁻ + RuCpH(CO)2 → RuCpH(CO)⁻ + CO (X = H)", "ωB97M-V": 0.9, "PBE0-D3(BJ)": 1.16, "r²SCAN-D4": 1.17, "B2GP-PLYP-D3(BJ)": 1.13}, {"member": "e⁻ + RuCpMe(CO)2 → RuCpMe(CO)⁻ + CO (X = Me)", "ωB97M-V": 0.65, "PBE0-D3(BJ)": 0.93, "r²SCAN-D4": 0.96, "B2GP-PLYP-D3(BJ)": 0.94}, {"member": "e⁻ + RuCpEt(CO)2 → RuCpEt(CO)⁻ (rearranged) + CO (X = Et)", "note": "RuCpEt(CO)⁻ has 1 stretched or broken Ru–H bond (3.24 Å). So this value isn't comparable with an intact ion's.", "ωB97M-V": 0.68, "PBE0-D3(BJ)": 0.96, "r²SCAN-D4": 1.0, "B2GP-PLYP-D3(BJ)": 0.99}, {"member": "e⁻ + RuCp(SiH3)(CO)2 → RuCp(SiH3)(CO)⁻ (rearranged) + CO (X = SiH3, silyl)", "note": "RuCp(SiH3)(CO)⁻ has 1 stretched or broken Ru–H bond (3.33 Å). So this value isn't comparable with an intact ion's.", "ωB97M-V": 0.51, "PBE0-D3(BJ)": 0.76, "r²SCAN-D4": 0.76, "B2GP-PLYP-D3(BJ)": 0.83}, {"member": "e⁻ + RuCpCl(CO)2 → RuCpCl(CO)⁻ + CO (X = Cl)", "ωB97M-V": -0.31, "PBE0-D3(BJ)": -0.07, "r²SCAN-D4": -0.05, "B2GP-PLYP-D3(BJ)": -0.09}], "agreement": {"margin": 0.05, "all methods": {"on_each_member's_sign": {"agree": 4, "disagree": 0, "too_close_to_tell": 1}, "on_each_pair's_order": {"agree": 9, "disagree": 0, "too_close_to_tell": 1}}, "PBE0-D3(BJ) against ωB97M-V": {"on_each_member's_sign": {"agree": 5, "disagree": 0}, "on_each_pair's_order": {"agree": 9, "disagree": 0, "too_close_to_tell": 1}, "mean_difference": 0.262, "mean_absolute_difference_as_percent_of_the_mean_size": 43.0, "mean_absolute_difference_in_changes_between_members_as_percent_of_their_mean_size": 4.2}, "r²SCAN-D4 against ωB97M-V": {"on_each_member's_sign": {"agree": 4, "disagree": 0, "too_close_to_tell": 1}, "on_each_pair's_order": {"agree": 9, "disagree": 0, "too_close_to_tell": 1}, "mean_difference": 0.282, "mean_absolute_difference_as_percent_of_the_mean_size": 46.2, "mean_absolute_difference_in_changes_between_members_as_percent_of_their_mean_size": 7.3}, "B2GP-PLYP-D3(BJ) against ωB97M-V": {"on_each_member's_sign": {"agree": 5, "disagree": 0}, "on_each_pair's_order": {"agree": 9, "disagree": 0, "too_close_to_tell": 1}, "mean_difference": 0.274, "mean_absolute_difference_as_percent_of_the_mean_size": 44.9, "mean_absolute_difference_in_changes_between_members_as_percent_of_their_mean_size": 10.8}}}]}